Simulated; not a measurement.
{"material": "amorphous SiO₂/largely crystalline HfO₂ with an oxide layer of 75% Sr and 25% Al", "family": "dipole layers between amorphous silica and largely crystalline hafnia", "design": {"dopant": "Al", "codopant": "Sr", "share": 75}, "added_cations_1e14_per_cm2": {"Al": 1.81, "Sr": 5.44}, "method": "Learned potentials made this structure. NEP89 quenched the two films, and PET-MAD relaxed them, and then, with every mass set to 25 u, melted the middle of the stack at 5000 K, held it at 3200 K for 4.5 ps, cooled it to 1400 K in 9 ps and then to 100 K, and relaxed it. r²SCAN at 500 eV (PAW, Γ point, dipole correction) then relaxed it for up to 12 steps, towards 0.12 eV/Å. Atoms tagged 0 stayed where the potentials put them, and those tagged 2 moved as one body. The undoped stacks' and crystalline oxides' values were calculated beforehand in the DFT code, with the same PAW files. A threshold shift is the vacuum step of a blank, which is the same stack with a layer of HfO₂, less this stack's.", "check_against_measurements": "This method missed its check: for six elements, differences between mean shifts were 0.32 V off, where 0.25 was allowed and predicting no change gives 0.44. That supports a large change's direction, and not its size. The other quantities are unchecked. Measured with Al alone, in other stacks: +40 mV for each 10¹⁴/cm² (Suarez-Segovia et al., IEEE Electron Device Letters), and +0.12 V for 0.56 nm of its oxide (Zheng et al., IEEE Transactions on Electron Devices, 2022). Measured with Sr alone, in other stacks: the most negative of five caps of unknown dose (Kirsch et al., Applied Physics Letters, 2008), whose shifts were 0.25 to 0.6 V in size (Sivasubramani et al., VLSI Symposium 2007).", "limits": "There is no silicon channel, gate metal or fixed charge, and the layer was put at the interface by hand. The potentials have no explicit long-range electrostatics. PET-MAD's energies favour large dipoles more than r²SCAN's do, so it probably exaggerates differences between layers. The slab's free faces can set its gap. The melt's height is fixed by an assumed volume for each oxide, which the added thickness mostly repeats.", "note": "This is one small glass. Its step scatters from glass to glass by 0.6 to 1.2 V, depending on the layer, so only the mean of many is a prediction. A state's shares are as the DFT code divides it among the atoms, and another division would give other shares.", "zero_of_the_shifts": "The blank only adds HfO₂ to HfO₂, which should shift nothing, yet its vacuum step lies 0.26 ± 0.05 V from that of the stack with no layer, for an unknown cause. So the zero of these shifts is unsure by about that much, and those from the blank were mostly more negative than the measured ones.", "threshold_shift_of_all_cells_V": {"mean": -0.864, "standard_error": 0.083, "cells": 128, "mean_from_the_stack_with_no_layer": -0.599}, "r2SCAN": {"vacuum_step_hafnia_less_silica_eV": -0.998, "slab_gap_eV": 3.918, "highest_filled_state_shares": {"Si": 0.0, "O": 0.93, "Hf": 0.02, "Sr": 0.02, "Al": 0.03}, "lowest_empty_state_shares": {"Si": 0.0, "O": 0.39, "Hf": 0.61, "Sr": 0.0, "Al": 0.0}, "threshold_shift_V": -0.374, "largest_force_left_eV_per_angstrom": 0.096, "dopants": {"Al": {"effective_coordination_number": 3.71, "oxygen_bond_angstrom": 1.772, "share_of_its_oxygens_on_Si": 0.67, "share_of_its_oxygens_on_Hf": 0.0}, "Sr": {"effective_coordination_number": 5.05, "oxygen_bond_angstrom": 2.539, "share_of_its_oxygens_on_Si": 0.73, "share_of_its_oxygens_on_Hf": 0.38}}, "Si_O_Si_bridges": 39, "oxygens_on_one_Si": 18, "O_O_bonds": 0}, "structure_from_the_learned_potentials": {"cell_angstrom": [10.5, 10.5, 29.0], "elements": "Si Si Si O Si O Si O O O O Si Si Si Si O O Si O Si Si O O Si O Si O O Si O O Si O Si O Si Si O Si Si Si O O O O O O O O Si O O O O Si O O O O O O O O O O O O O O O O O O Hf Hf O O O O O O O O O Hf O O O O O O O O Hf O O O Hf O Hf O O Hf O Hf Hf Hf O O O Hf O O Hf Hf O O Hf O O Hf Hf O O O Hf Hf O O Hf Hf O Hf O O O O Hf Hf O O Hf O O Sr Al Sr O O O O O O O Sr Sr Sr O O Al Sr", "tags": "10111100011101110101110110100110100001000111000001010100100100000101011121111211211122212221211122121122112222222211222211212111121121211212122111111111111111111", "positions_angstrom": [[0.524, 3.761, 15.32], [4.583, 10.281, 6.171], [4.492, 6.001, 10.65], [8.986, 0.148, 12.11], [9.508, 10.255, 16.501], [8.4, 3.929, 10.096], [7.96, 3.932, 8.557], [3.571, 0.845, 5.414], [2.392, 4.998, 7.676], [7.784, 8.126, 14.139], [5.72, 6.697, 9.753], [1.347, 8.617, 15.308], [2.43, 1.911, 5.93], [7.179, 9.523, 14.613], [5.064, 2.815, 10.602], [2.805, 0.778, 9.814], [4.439, 0.126, 7.774], [1.194, 3.992, 12.318], [9.932, 1.533, 7.43], [8.913, 5.052, 11.14], [8.914, 9.932, 10.649], [9.66, 4.579, 15.666], [4.771, 2.489, 8.952], [2.562, 1.37, 11.323], [4.933, 4.428, 10.737], [3.667, 1.329, 8.576], [3.147, 6.327, 9.786], [2.744, 3.464, 5.502], [8.448, 7.494, 6.728], [0.508, 10.044, 15.849], [2.15, 0.148, 12.238], [3.612, 7.319, 6.459], [0.712, 3.319, 13.761], [7.721, 10.218, 5.99], [0.664, 5.128, 5.81], [2.115, 6.365, 8.507], [6.062, 6.389, 8.197], [7.533, 9.222, 10.454], [2.249, 4.91, 6.051], [8.604, 1.15, 8.283], [9.87, 1.815, 5.826], [3.998, 2.103, 11.579], [10.164, 8.827, 10.371], [8.89, 6.524, 10.399], [9.361, 3.34, 5.489], [0.924, 1.578, 5.361], [7.606, 2.42, 8.099], [9.434, 7.773, 8.006], [8.337, 8.736, 5.688], [9.889, 7.461, 9.507], [4.711, 6.505, 7.337], [6.496, 2.373, 11.355], [7.852, 10.403, 7.603], [8.435, 10.434, 15.291], [9.651, 4.77, 6.232], [9.295, 4.494, 7.805], [0.758, 6.616, 9.347], [6.132, 10.405, 5.645], [3.072, 6.178, 5.402], [8.142, 2.432, 13.377], [4.128, 8.732, 5.872], [7.008, 7.414, 7.422], [8.808, 6.131, 5.898], [6.715, 4.896, 8.187], [2.352, 7.602, 7.468], [2.985, 8.813, 15.32], [8.712, 0.802, 5.247], [2.348, 5.032, 12.575], [2.51, 1.845, 7.558], [9.134, 0.762, 9.725], [4.483, 6.798, 12.03], [10.378, 4.718, 11.667], [8.6, 1.716, 23.68], [3.439, 7.168, 19.583], [9.065, 10.443, 19.413], [6.312, 5.358, 16.04], [1.968, 8.566, 20.187], [8.57, 3.466, 21.726], [7.487, 1.334, 19.503], [9.809, 3.654, 18.109], [0.915, 8.702, 23.753], [7.423, 9.157, 19.579], [4.373, 5.287, 19.966], [4.467, 7.076, 17.728], [4.724, 5.204, 22.21], [8.603, 8.708, 23.689], [8.567, 10.455, 21.734], [0.689, 2.345, 16.129], [5.844, 3.457, 21.913], [3.354, 1.708, 23.692], [8.573, 6.966, 21.724], [4.808, 10.387, 18.025], [0.6, 6.96, 21.924], [3.531, 3.312, 19.341], [0.875, 7.544, 16.425], [9.821, 6.67, 18.163], [3.356, 8.699, 23.68], [7.314, 6.957, 23.306], [4.62, 1.58, 20.136], [9.98, 5.212, 22.211], [5.767, 3.663, 13.936], [9.946, 1.804, 20.038], [7.308, 3.461, 23.306], [3.321, 6.937, 21.732], [0.739, 8.308, 18.431], [2.888, 10.277, 19.534], [9.98, 8.707, 22.223], [3.314, 10.461, 21.735], [3.315, 3.448, 21.726], [3.354, 5.195, 23.686], [9.98, 1.709, 22.218], [0.913, 1.71, 23.748], [0.91, 5.21, 23.744], [7.311, 10.459, 23.314], [8.478, 7.065, 19.622], [4.584, 8.897, 20.121], [0.592, 3.459, 21.927], [2.065, 10.455, 23.323], [6.164, 8.705, 23.738], [0.593, 10.457, 21.94], [8.486, 3.37, 19.578], [5.705, 5.307, 17.856], [6.159, 5.208, 23.735], [0.716, 10.428, 18.827], [8.6, 5.216, 23.677], [0.663, 5.208, 17.66], [5.988, 0.03, 19.604], [9.299, 1.036, 17.486], [2.552, 1.586, 18.691], [2.063, 6.951, 23.317], [4.383, 8.85, 16.763], [9.213, 5.207, 20.179], [4.723, 1.709, 22.216], [9.856, 8.595, 20.085], [6.161, 1.714, 23.739], [4.292, 3.828, 17.668], [2.699, 8.975, 17.96], [4.732, 8.703, 22.213], [0.637, 2.018, 18.162], [5.839, 10.458, 21.929], [6.982, 3.852, 18.45], [2.064, 3.455, 23.315], [5.846, 6.954, 21.915], [1.639, 3.833, 18.831], [8.365, 6.749, 16.038], [7.501, 1.073, 12.488], [0.266, 0.758, 13.617], [9.254, 9.071, 17.568], [6.065, 9.234, 15.756], [1.799, 6.464, 18.746], [7.743, 5.122, 12.251], [0.843, 8.473, 13.813], [1.69, 4.744, 15.931], [7.063, 6.688, 18.411], [7.434, 3.128, 15.789], [2.188, 8.064, 11.981], [3.977, 4.975, 14.455], [6.574, 10.416, 13.4], [1.474, 2.608, 11.452], [6.964, 3.603, 12.752], [6.847, 7.619, 11.982]]}, "structure_after_r2SCAN": {"cell_angstrom": [10.5, 10.5, 29.0], "elements": "Si Si Si O Si O Si O O O O Si Si Si Si O O Si O Si Si O O Si O Si O O Si O O Si O Si O Si Si O Si Si Si O O O O O O O O Si O O O O Si O O O O O O O O O O O O O O O O O O Hf Hf O O O O O O O O O Hf O O O O O O O O Hf O O O Hf O Hf O O Hf O Hf Hf Hf O O O Hf O O Hf Hf O O Hf O O Hf Hf O O O Hf Hf O O Hf Hf O Hf O O O O Hf Hf O O Hf O O Sr Al Sr O O O O O O O Sr Sr Sr O O Al Sr", "tags": "10111100011101110101110110100110100001000111000001010100100100000101011121111211211122212221211122121122112222222211222211212111121121211212122111111111111111111", "positions_angstrom": [[0.195, 3.949, 15.217], [4.583, 10.281, 6.171], [4.465, 6.031, 10.653], [8.751, 0.011, 12.076], [8.825, 10.404, 16.347], [8.379, 3.92, 10.098], [7.96, 3.932, 8.557], [3.571, 0.845, 5.414], [2.392, 4.998, 7.676], [7.204, 8.223, 14.175], [5.703, 6.704, 9.75], [0.636, 8.689, 15.126], [2.43, 1.911, 5.93], [6.503, 9.625, 14.483], [5.028, 2.85, 10.595], [2.807, 0.784, 9.828], [4.439, 0.126, 7.774], [1.15, 4.023, 12.253], [9.932, 1.533, 7.43], [8.92, 5.068, 11.095], [8.845, 9.878, 10.58], [9.306, 4.764, 15.532], [4.771, 2.489, 8.952], [2.528, 1.391, 11.329], [4.91, 4.458, 10.725], [3.667, 1.329, 8.576], [3.132, 6.348, 9.787], [2.744, 3.464, 5.502], [8.448, 7.494, 6.728], [-0.241, 10.135, 15.579], [2.088, 0.209, 12.288], [3.612, 7.319, 6.459], [0.509, 3.49, 13.687], [7.721, 10.218, 5.99], [0.664, 5.128, 5.81], [2.115, 6.365, 8.507], [6.062, 6.389, 8.197], [7.53, 9.112, 10.232], [2.249, 4.91, 6.051], [8.604, 1.15, 8.283], [9.87, 1.815, 5.826], [3.936, 2.172, 11.575], [10.158, 8.835, 10.361], [8.86, 6.528, 10.356], [9.361, 3.34, 5.489], [0.924, 1.578, 5.361], [7.606, 2.42, 8.099], [9.434, 7.773, 8.006], [8.337, 8.736, 5.688], [9.893, 7.467, 9.5], [4.711, 6.505, 7.337], [6.453, 2.388, 11.326], [7.852, 10.403, 7.603], [7.605, 10.588, 15.301], [9.651, 4.77, 6.232], [9.295, 4.494, 7.805], [0.74, 6.598, 9.312], [6.132, 10.405, 5.645], [3.072, 6.178, 5.402], [8.14, 2.317, 13.289], [4.128, 8.732, 5.872], [7.008, 7.414, 7.422], [8.808, 6.131, 5.898], [6.715, 4.896, 8.187], [2.352, 7.602, 7.468], [2.27, 8.924, 15.161], [8.712, 0.802, 5.247], [2.367, 4.979, 12.481], [2.51, 1.845, 7.558], [9.112, 0.759, 9.737], [4.486, 6.798, 12.053], [10.421, 4.778, 11.511], [7.914, 1.898, 23.588], [2.806, 7.329, 19.489], [8.415, 10.623, 19.291], [5.741, 5.51, 15.971], [1.32, 8.734, 20.058], [7.883, 3.649, 21.634], [6.84, 1.503, 19.318], [9.147, 3.82, 17.961], [0.229, 8.884, 23.662], [6.776, 9.334, 19.47], [3.722, 5.463, 19.884], [3.845, 7.263, 17.635], [4.038, 5.386, 22.118], [7.917, 8.89, 23.598], [7.881, 10.637, 21.642], [0.213, 2.525, 16.034], [5.158, 3.64, 21.822], [2.668, 1.891, 23.6], [7.886, 7.148, 21.632], [4.193, 10.518, 17.89], [-0.087, 7.143, 21.832], [2.878, 3.481, 19.262], [0.155, 7.675, 16.291], [9.203, 6.828, 18.103], [2.669, 8.881, 23.588], [6.627, 7.139, 23.214], [3.965, 1.742, 20.04], [9.293, 5.394, 22.119], [5.844, 3.698, 13.914], [9.286, 1.983, 19.93], [6.622, 3.644, 23.214], [2.634, 7.12, 21.64], [0.091, 8.481, 18.326], [2.23, 10.449, 19.429], [9.294, 8.889, 22.131], [2.628, 10.643, 21.643], [2.629, 3.631, 21.634], [2.667, 5.377, 23.594], [9.294, 1.892, 22.126], [0.227, 1.892, 23.656], [0.224, 5.392, 23.652], [6.625, 10.641, 23.222], [7.843, 7.246, 19.535], [3.918, 9.077, 20.022], [-0.094, 3.642, 21.836], [1.378, 10.638, 23.231], [5.478, 8.887, 23.646], [-0.093, 10.639, 21.848], [7.869, 3.56, 19.491], [5.075, 5.469, 17.761], [5.472, 5.39, 23.643], [0.057, 10.612, 18.71], [7.914, 5.398, 23.585], [0.079, 5.388, 17.514], [5.335, 0.204, 19.484], [8.706, 1.229, 17.296], [1.907, 1.766, 18.617], [1.377, 7.134, 23.225], [3.67, 9.003, 16.628], [8.575, 5.383, 20.091], [4.037, 1.891, 22.124], [9.207, 8.785, 19.985], [5.475, 1.897, 23.647], [3.708, 3.952, 17.622], [2.012, 9.206, 17.803], [4.045, 8.885, 22.121], [0.01, 2.197, 18.05], [5.153, 10.641, 21.837], [6.384, 4.039, 18.357], [1.378, 3.638, 23.223], [5.159, 7.136, 21.823], [0.995, 4.016, 18.72], [7.808, 6.864, 16.002], [7.325, 1.033, 12.408], [0.012, 0.989, 13.446], [8.616, 9.252, 17.463], [5.218, 9.367, 15.431], [1.196, 6.663, 18.587], [7.813, 5.11, 12.267], [0.263, 8.455, 13.605], [1.294, 4.933, 15.901], [6.431, 6.837, 18.338], [7.208, 3.211, 15.921], [2.143, 8.25, 12.219], [4.015, 5.046, 14.245], [6.17, 10.457, 13.127], [1.385, 2.584, 11.468], [7.041, 3.582, 12.74], [6.88, 7.617, 11.901]]}, "run_times": ["melt and quench of 2 cells with the learned potential PET-MAD, 64 runs (161 atoms): 2,512 to 5,317 s each on 4 vCPUs (AMD EPYC, Intel Xeon).", "r²SCAN relaxation, 128 runs (161 atoms): 124 to 1,238 s each on 16 vCPUs (AMD EPYC, Intel Xeon).", "HSE06 single point, 4 runs (161 atoms): 548 to 778 s each on 16 vCPUs (AMD EPYC, Intel Xeon)."]}